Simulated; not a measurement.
{"formula": "Ag3SbTe4", "space_group": "Pmn2_1", "property": "Bader charges", "method": {"name": "r²SCAN+rVV10, with Bader's analysis of the density", "program": "our DFT code", "known_error": "In our tests on over 100 crystals, our DFT code's and VASP's mean charges of an element differed by 0.01 e in the median, and by about 0.3 e at most, in perchlorates, where our DFT code's match a calculation with all the electrons."}, "notes": ["A Bader charge is not an oxidation state: in a salt it's usually smaller, and in an alloy it also counts how the atoms share the space.", "Our own script averages the atoms' charges, and gives any maximum of the density on a bond between two like atoms of a non-metal or metalloid to those atoms.", "Electrons between the atoms, as in an electride, count as an atom's unless the density has a maximum there.", "The values leave out spin–orbit coupling.", "The remaining notes are on the crystal's structure and ground state.", "r²SCAN+rVV10 puts Cu's and Ag's filled d levels too high, so such a compound's gap is typically 0.6 to 1.1 eV too narrow, and can close."], "values": {"mean_charges_e": {"Ag": 0.14, "Sb": 0.55, "Te": -0.24}, "mean_basin_volumes_Å3": {"Ag": 25.2, "Sb": 29.1, "Te": 38.7}}, "structure": {"cell": {"a": 8.965, "b": 7.778, "c": 7.442}, "sites": [["Ag", "2a", 0, 0.1513, 0], ["Ag", "4b", 0.2416, 0.3201, 0.47], ["Sb", "2a", 0, 0.8327, 0.4846], ["Te", "2a", 0, 0.1611, 0.6236], ["Te", "2a", 0, 0.814, 0.1122], ["Te", "4b", 0.249, 0.343, 0.1025]], "relaxed_in": "r²SCAN+rVV10", "starting_structure": "a calculated one from the Alexandria database"}, "ground_state": {"method": "r²SCAN+rVV10", "program": "our DFT code", "energy_above_hull_meV_per_atom": 83, "magnetic_order": "none"}, "notes_on_the_results": {"notes": ["The remaining notes are on the crystal's structure and ground state.", "Another structure of this formula, one from Alexandria in space group C2/m, lies 60 meV per atom below the crystal.", "Spin–orbit coupling takes the ground state's density of states at the Fermi level from 0.03 to 0.05 per eV per atom."]}, "run_times": {"this_property": ["Our DFT code, r²SCAN+rVV10 single point with Bader charges (16 atoms, 96 k-points): 31 s on 16 vCPUs (AMD EPYC)."]}}